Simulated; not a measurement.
{"molecule": "HfCl4(PH3)", "what": "The cross section and rate for the ionisation of tetrachloro(phosphine)hafnium by electrons, with its polarisability, in the gas", "formula": "H3Cl4HfP", "ligands": {"PH3": "phosphine"}, "about": "Each species is calculated as one molecule in vacuum, in its lowest form found. Molecules are chosen to fill series, and some have never been made.", "series": ["The ions of MCl4(PH3), in the gas", "The ions of Hf(PH3)X4, in the gas", "The ions of HfCl4L (L neutral), in the gas"], "method": {"structure": "The lowest form found of the neutral, a singlet, from starts that the learned potential OrbMol-v2 proposed. It was relaxed in ωB97X-D3(BJ), in PySCF.", "cross_section": "The binary-encounter-Bethe (BEB) model of Kim and Rudd (Phys. Rev. A 50, 3954), a formula with no fitted constant, on the binding and kinetic energies of Hartree–Fock orbitals from PySCF 2.15.1. Those are in def2-TZVP. The level with the largest share (95%) of the orbital that ωB97X-D3(BJ)'s ion lacks is moved to ωB97M-V's vertical ionisation energy, as is any that lies above that, and the others keep Hartree–Fock's energies, which are often too deep. The rates depend strongly on those levels, so they're rougher than the peak. It's the total over all the ions that a collision gives, but leaves out excitation followed by autoionisation. Orbitals of like energies are listed together. Atoms beyond Ne have that basis uncontracted, and SBKJC core potentials, after Huo and Kim (Chem. Phys. Lett. 319, 576). Ionisation from those cores is left out.", "on_G₀W₀'s_levels": "The same sum, on ωB97X-D3(BJ)'s orbitals in that basis, with their binding energies from PySCF's G₀W₀ (density-fitted, by analytic continuation), and with no level moved. Each estimates a band of the photoelectron spectrum, without spin–orbit coupling, though beyond about 20 eV a real band often breaks up into satellites. Levels that DFT puts deeper than 40 eV only keep DFT's energies, and are marked so. A level's make-up is Löwdin's, in the free atoms' orbitals.", "dipole_and_polarisability": "ωB97M-V without its VV10 term, in PySCF, with all electrons in x2c-TZVPPall and diffuse functions. The polarisability is the electronic part alone, from the dipole in small static fields."}, "checks_against_measurements": ["On 1 measured peak cross section of a transition metal's compound, BEB on Hartree–Fock's levels is off by 0.30 Å² (2.0%), but that is too few to judge. BEB on G₀W₀'s levels is off by 9.7%.", "The rates, and the cross sections away from the peak, aren't checked.", "On 23 measured first photoelectron bands of transition metals' compounds (mostly closed shells), G₀W₀ is off by a mean of 0.25 eV (2.6%) and at most 0.7 eV, which passes the limit of 5% that was set beforehand. Their deeper levels aren't checked.", "On 16 measured polarisabilities (of hydrides, halides, three metallocenes and OsO4), ωB97M-V is off by a mean of 0.31 Å³ (3.6%), which passes the limit of 6% that was set beforehand, as do its trends. It had no case like this one, so this counts as unchecked."], "vertical_ionisation_energy_eV": {"ωB97M-V": 10.55, "PBE0-D3(BJ)": 10.17, "r²SCAN-D4": 9.92, "B2GP-PLYP-D3(BJ)": 10.44, "CCSD(T)": 10.66}, "Hartree–Fock_orbitals_[binding_eV,kinetic_eV,electrons]": [[11.4, 22.2, 2, "moved to the ionisation energy"], [12.3, 23.7, 4], [12.7, 23.2, 2], [13.3, 22.2, 4], [13.7, 22.1, 6], [14.2, 25.3, 4], [14.3, 22.5, 2], [15.3, 20.4, 2], [16.2, 16.6, 4], [25.0, 10.3, 2], [29.1, 16.0, 6], [29.7, 14.4, 2], [47.1, 43.1, 6], [83.8, 33.2, 2]], "BEB_cross_section_Å²": {"12 eV": 0.207, "15 eV": 2.07, "20 eV": 7.21, "30 eV": 13.8, "50 eV": 18.9, "70 eV": 19.8, "100 eV": 19.0, "200 eV": 14.7, "500 eV": 8.47, "1000 eV": 5.09}, "its_peak": {"eV": 70, "Å²": 19.8}, "BEB_rate_coefficient_for_Maxwellian_electrons_m³_per_s": {"kT = 2 eV": {"value": 2.9e-16, "with_the_methods'_highest_and_lowest_ionisation_energies": [2.8e-16, 3.4e-16]}, "kT = 3 eV": {"value": 3.1e-15, "with_the_methods'_highest_and_lowest_ionisation_energies": [3e-15, 3.3e-15]}, "kT = 5 eV": {"value": 2.4e-14, "with_the_methods'_highest_and_lowest_ionisation_energies": [2.4e-14, 2.5e-14]}, "kT = 10 eV": {"value": 1.3e-13, "with_the_methods'_highest_and_lowest_ionisation_energies": [1.3e-13, 1.4e-13]}}, "on_G₀W₀'s_levels": {"G₀W₀_levels_[binding_eV,kinetic_eV,electrons,make-up]": [[10.8, 22.7, 2, "58% Cl 3p, 30% P 3p"], [11.4, 24.1, 4, "98% Cl 3p"], [11.8, 23.6, 2, "100% Cl 3p"], [12.4, 22.6, 4, "95% Cl 3p"], [12.6, 21.7, 4, "79% Cl 3p"], [12.7, 23.9, 2, "87% Cl 3p"], [13.1, 25.5, 4, "81% Cl 3p"], [13.2, 22.8, 2, "61% Cl 3p"], [14.1, 20.0, 2, "61% Cl 3p"], [15.3, 16.6, 4, "47% H 1s, 45% P 3p"], [22.4, 10.3, 2, "57% P 3s, 36% H 1s"], [24.4, 16.0, 6, "91% Cl 3s"], [24.8, 14.5, 2, "84% Cl 3s"], [42.8, 43.1, 6, "98% Hf 5p", "DFT's"], [75.1, 33.7, 2, "98% Hf 5s", "DFT's"]], "BEB_cross_section_Å²": {"12 eV": 0.296, "15 eV": 3.31, "20 eV": 9.14, "30 eV": 16.5, "50 eV": 21.9, "70 eV": 22.6, "100 eV": 21.5, "200 eV": 16.4, "500 eV": 9.33, "1000 eV": 5.58}, "its_peak": {"eV": 66, "Å²": 22.6}, "BEB_rate_coefficient_for_Maxwellian_electrons_m³_per_s": {"kT = 2 eV": 4.3e-16, "kT = 3 eV": 4.2e-15, "kT = 5 eV": 3.1e-14, "kT = 10 eV": 1.6e-13}, "agreement": "Its first level, at 10.82 eV, is 3% above ωB97M-V's vertical ionisation energy. Its peak is 14% above that on Hartree–Fock's levels, and its rate at kT = 3 eV is 38% above theirs."}, "in_ωB97M-V": {"dipole_moment_D": 4.53, "mean_polarisability_Å³": 18.5}, "atoms_in_ωB97X-D3(BJ)_Å": "Hf 0.000 0.000 0.000; Cl 0.434 1.645 1.604; Cl -0.590 -1.800 1.391; Cl -1.741 1.015 -1.204; Cl 2.092 -0.102 -1.064; P -0.488 -1.987 -1.902; H -0.318 -1.669 -3.260; H -1.769 -2.561 -1.954; H 0.290 -3.155 -1.837", "run_times": ["ωB97X-D3(BJ) relaxations of a neutral species, with its vibrations, and its single points in four functionals and with spin–orbit coupling, and its ions at that structure, its Hartree–Fock orbitals and its dipole in small fields, in PySCF (9 atoms): 744 s on 8 vCPUs (AMD EPYC).", "ωB97X-D3(BJ) single points of a neutral and its cation, with the neutral's Hartree–Fock orbitals and G0W0 levels, in PySCF (9 atoms): 186 s on 8 vCPUs (Intel Xeon)."]}